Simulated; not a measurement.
{"series": "surface segregation, as the face changes (dopant: In; crystal: Ge; cover: H)", "what_changes": "the face", "about": "These values are gathered from the members' own records, and the series may have further members that aren't given here. A pair of members is compared in the methods that have both. The methods disagree on it if two put it in opposite orders, each by more than any stated margin, and it's otherwise too close to tell if one is within that margin. Signs are counted likewise. A percentage is null where the mean size is within the margin. Agreement between methods doesn't show that they're right.", "quantities": [{"quantity": "the segregation energy from a deep layer to the lowest site in the outermost layer of the atoms that it replaces, with any cover left in place, in eV", "methods_and_checks": ["Plane-wave PAW DFT on slabs in the DFT code, with no zero-point terms. The structures were relaxed with r²SCAN+rVV10, and any other method is a single point on those. This sort of step missed our check against measurements. Against 6 measured segregation enthalpies on Si(001) and Ge(001), r²SCAN+rVV10 was off by 0.29 eV on average (53% of their mean size), and too low in 4. On the same structures the error was 0.30 eV (53%) in HSE06-D3(BJ), 0.26 eV (47%) in rev-vdW-DF2, 0.28 eV (51%) in RPBE. Of 9 differences over 0.3 eV between those cases, r²SCAN+rVV10 had the right sign in 8, and was off by 0.39 eV (72%) on average. The references are all one laboratory's, from growth that may not have reached equilibrium, and no compound was checked. RPBE has no dispersion term, so can put a state that dispersion binds, as it does a large adsorbed molecule, far too high. The methods' agreement is therefore also counted without it. "], "members": [{"member": "(001)-2×1, in a cell of four dimers", "r²SCAN+rVV10": -0.09, "HSE06-D3(BJ)": -0.08, "rev-vdW-DF2": -0.15, "RPBE": -0.21}, {"member": "(110)", "r²SCAN+rVV10": 0.12, "HSE06-D3(BJ)": 0.18, "rev-vdW-DF2": 0.03, "RPBE": 0.01}, {"member": "(111)", "r²SCAN+rVV10": 0.1, "HSE06-D3(BJ)": 0.13, "rev-vdW-DF2": 0.08, "RPBE": 0.06}], "agreement": {"margin": 0.03, "all methods but RPBE": {"on_each_member's_sign": {"agree": 2, "disagree": 0, "too_close_to_tell": 1}, "on_each_pair's_order": {"agree": 2, "disagree": 1}}, "all methods": {"on_each_member's_sign": {"agree": 2, "disagree": 0, "too_close_to_tell": 1}, "on_each_pair's_order": {"agree": 2, "disagree": 1}}, "HSE06-D3(BJ) against r²SCAN+rVV10": {"on_each_member's_sign": {"agree": 3, "disagree": 0}, "on_each_pair's_order": {"agree": 2, "disagree": 0, "too_close_to_tell": 1}, "mean_difference": 0.0333, "mean_absolute_difference_as_percent_of_the_mean_size": 32.3, "mean_absolute_difference_in_changes_between_members_as_percent_of_their_mean_size": 23.8}, "rev-vdW-DF2 against r²SCAN+rVV10": {"on_each_member's_sign": {"agree": 2, "disagree": 0, "too_close_to_tell": 1}, "on_each_pair's_order": {"agree": 2, "disagree": 0, "too_close_to_tell": 1}, "mean_difference": -0.0567, "mean_absolute_difference_as_percent_of_the_mean_size": 54.8, "mean_absolute_difference_in_changes_between_members_as_percent_of_their_mean_size": 33.3}, "RPBE against r²SCAN+rVV10": {"on_each_member's_sign": {"agree": 2, "disagree": 0, "too_close_to_tell": 1}, "on_each_pair's_order": {"agree": 2, "disagree": 0, "too_close_to_tell": 1}, "mean_difference": -0.09, "mean_absolute_difference_as_percent_of_the_mean_size": 87.1, "mean_absolute_difference_in_changes_between_members_as_percent_of_their_mean_size": 38.1}}}, {"quantity": "the segregation energy from a deep layer to the lowest site in the second outermost layer of the atoms that it replaces, with any cover left in place, in eV", "methods_and_checks": ["Plane-wave PAW DFT on slabs in the DFT code, with no zero-point terms. The structures were relaxed with r²SCAN+rVV10, and any other method is a single point on those. This sort of step missed our check against measurements. Against 6 measured segregation enthalpies on Si(001) and Ge(001), r²SCAN+rVV10 was off by 0.29 eV on average (53% of their mean size), and too low in 4. On the same structures the error was 0.30 eV (53%) in HSE06-D3(BJ), 0.26 eV (47%) in rev-vdW-DF2, 0.28 eV (51%) in RPBE. Of 9 differences over 0.3 eV between those cases, r²SCAN+rVV10 had the right sign in 8, and was off by 0.39 eV (72%) on average. The references are all one laboratory's, from growth that may not have reached equilibrium, and no compound was checked. RPBE has no dispersion term, so can put a state that dispersion binds, as it does a large adsorbed molecule, far too high. The methods' agreement is therefore also counted without it. "], "members": [{"member": "(001)-2×1, in a cell of four dimers", "r²SCAN+rVV10": -0.08, "HSE06-D3(BJ)": -0.06, "rev-vdW-DF2": -0.08, "RPBE": -0.09}, {"member": "(110)", "r²SCAN+rVV10": -0.04, "HSE06-D3(BJ)": -0.01, "rev-vdW-DF2": -0.05, "RPBE": -0.05}, {"member": "(111)", "r²SCAN+rVV10": -0.02, "HSE06-D3(BJ)": 0.02, "rev-vdW-DF2": -0.03, "RPBE": -0.02}], "agreement": {"margin": 0.03, "all methods but RPBE": {"on_each_member's_sign": {"agree": 1, "disagree": 0, "too_close_to_tell": 2}, "on_each_pair's_order": {"agree": 1, "disagree": 0, "too_close_to_tell": 2}}, "all methods": {"on_each_member's_sign": {"agree": 1, "disagree": 0, "too_close_to_tell": 2}, "on_each_pair's_order": {"agree": 1, "disagree": 0, "too_close_to_tell": 2}}, "HSE06-D3(BJ) against r²SCAN+rVV10": {"on_each_member's_sign": {"agree": 1, "disagree": 0, "too_close_to_tell": 2}, "on_each_pair's_order": {"agree": 2, "disagree": 0, "too_close_to_tell": 1}, "mean_difference": 0.03, "mean_absolute_difference_as_percent_of_the_mean_size": 64.3, "mean_absolute_difference_in_changes_between_members_as_percent_of_their_mean_size": 33.3}, "rev-vdW-DF2 against r²SCAN+rVV10": {"on_each_member's_sign": {"agree": 2, "disagree": 0, "too_close_to_tell": 1}, "on_each_pair's_order": {"agree": 1, "disagree": 0, "too_close_to_tell": 2}, "mean_difference": -0.00667, "mean_absolute_difference_as_percent_of_the_mean_size": 14.3, "mean_absolute_difference_in_changes_between_members_as_percent_of_their_mean_size": 16.7}, "RPBE against r²SCAN+rVV10": {"on_each_member's_sign": {"agree": 2, "disagree": 0, "too_close_to_tell": 1}, "on_each_pair's_order": {"agree": 2, "disagree": 0, "too_close_to_tell": 1}, "mean_difference": -0.00667, "mean_absolute_difference_as_percent_of_the_mean_size": 14.3, "mean_absolute_difference_in_changes_between_members_as_percent_of_their_mean_size": 16.7}}}, {"quantity": "the segregation energy from a deep layer to a bare top site, whose covering atom goes to the gas as half a molecule, in eV", "methods_and_checks": ["Plane-wave PAW DFT on slabs in the DFT code, with no zero-point terms. The structures were relaxed with r²SCAN+rVV10, and any other method is a single point on those. This sort of step missed our check against measurements. Against 6 measured segregation enthalpies on Si(001) and Ge(001), r²SCAN+rVV10 was off by 0.29 eV on average (53% of their mean size), and too low in 4. On the same structures the error was 0.30 eV (53%) in HSE06-D3(BJ), 0.26 eV (47%) in rev-vdW-DF2, 0.28 eV (51%) in RPBE. Of 9 differences over 0.3 eV between those cases, r²SCAN+rVV10 had the right sign in 8, and was off by 0.39 eV (72%) on average. The references are all one laboratory's, from growth that may not have reached equilibrium, and no compound was checked. RPBE has no dispersion term, so can put a state that dispersion binds, as it does a large adsorbed molecule, far too high. The methods' agreement is therefore also counted without it. "], "members": [{"member": "(001)-2×1, in a cell of four dimers", "r²SCAN+rVV10": -0.14, "HSE06-D3(BJ)": -0.33, "rev-vdW-DF2": -0.05, "RPBE": -0.11}, {"member": "(110)", "r²SCAN+rVV10": -0.2, "HSE06-D3(BJ)": -0.37, "rev-vdW-DF2": -0.16, "RPBE": -0.25}, {"member": "(111)", "r²SCAN+rVV10": 0.11, "HSE06-D3(BJ)": -0.08, "rev-vdW-DF2": 0.24, "RPBE": 0.2}], "agreement": {"margin": 0.03, "all methods but RPBE": {"on_each_member's_sign": {"agree": 2, "disagree": 1}, "on_each_pair's_order": {"agree": 3, "disagree": 0}}, "all methods": {"on_each_member's_sign": {"agree": 2, "disagree": 1}, "on_each_pair's_order": {"agree": 3, "disagree": 0}}, "HSE06-D3(BJ) against r²SCAN+rVV10": {"on_each_member's_sign": {"agree": 2, "disagree": 1}, "on_each_pair's_order": {"agree": 3, "disagree": 0}, "mean_difference": -0.183, "mean_absolute_difference_as_percent_of_the_mean_size": 122.2, "mean_absolute_difference_in_changes_between_members_as_percent_of_their_mean_size": 6.5}, "rev-vdW-DF2 against r²SCAN+rVV10": {"on_each_member's_sign": {"agree": 3, "disagree": 0}, "on_each_pair's_order": {"agree": 3, "disagree": 0}, "mean_difference": 0.0867, "mean_absolute_difference_as_percent_of_the_mean_size": 57.8, "mean_absolute_difference_in_changes_between_members_as_percent_of_their_mean_size": 29.0}, "RPBE against r²SCAN+rVV10": {"on_each_member's_sign": {"agree": 3, "disagree": 0}, "on_each_pair's_order": {"agree": 3, "disagree": 0}, "mean_difference": 0.0233, "mean_absolute_difference_as_percent_of_the_mean_size": 37.8, "mean_absolute_difference_in_changes_between_members_as_percent_of_their_mean_size": 45.2}}}]}